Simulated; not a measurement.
{"formula": "ZnSeO3", "space_group": "P2_1/c", "property": "refractive index and optical absorption", "method": {"name": "r²SCAN by independent particles, moved to HSE06's gap, without excitons, local fields, phonons or spin–orbit coupling", "program": "dft", "known_error": "In our tests on 54 crystals with direct gaps over 1.2 eV, it missed the refractive index measured below the gap by 3% on average, while Abbe numbers were about a quarter too high, and absorption near the edge was often only half the measured."}, "notes": ["Local fields, which are strong in a molecule or a molecular ion, would lower the index most along its bonds, and can halve the birefringence.", "Coordinates of k are in the reciprocal axes of the conventional cell.", "The remaining notes are on the crystal's structure and ground state.", "The gap in r²SCAN is typically 20 to 30% too narrow, by our tests."], "caution": "The crystal's structure or ground state is in some doubt; see the notes after the results.", "values": {"refractive_index_at_long_wavelengths": 1.83, "electronic_permittivity": 3.35, "refractive_index_at_589_nm": 1.86, "refractive_index_at_589_nm_by_polarisation": {"at 23° from c": 1.79, "along b": 1.87, "at 40° from a": 1.92}, "birefringence_at_long_wavelengths": 0.124, "birefringence_at_589_nm": 0.134, "abbe_number": 37, "onset_of_direct_absorption_at_1_per_μm_eV": 5.44, "onset_above_band_gap_eV": 0.13, "onset_of_direct_absorption_at_10_per_μm_eV": 5.79, "direct_absorption_at_589_nm_per_μm": 0, "efficiency_of_an_ideal_solar_cell_0.5_μm_thick_by_direct_absorption_percent": 0.0}, "structure": {"cell": {"a": 5.157, "b": 9.843, "c": 5.875, "beta": 107.19}, "sites": [["Zn", "4e", 0.2222, 0.1845, 0.3388], ["Se", "4e", 0.2943, 0.604, 0.6379], ["O", "4e", 0.0128, 0.7031, 0.5219], ["O", "4e", 0.2048, 0.5139, 0.8459], ["O", "4e", 0.4809, 0.2195, 0.6885]], "relaxed_in": "r²SCAN", "starting_structure": "a guess, made by putting other elements into another crystal's structure, and relaxing or resizing it with learned potentials"}, "ground_state": {"method": "r²SCAN", "program": "dft", "energy_above_hull_meV_per_atom": 17, "magnetic_order": "none"}, "notes_on_the_results": {"notes": ["Every transition is moved up by 1.07 eV, which makes the least direct gap 5.42 eV, as in HSE06. The band gap in HSE06 is 5.31 eV, and without phonons nothing is absorbed between the two.", "The transition across r²SCAN's least direct gap, at a point near k = (0.27, 0, 0.07), is weak: its Kane energy 2|p|²/m is 0.30 eV, as a mean over polarisations. The first transition at that point whose mean Kane energy is 1 eV or more lies 1.38 eV higher.", "Some polarisation reaches 1 per μm at 5.43 eV, and at 5.66 eV all of them do, a spread of 0.23 eV. The first polarisation lies at 12° from a and the last perpendicular to the ab plane, 77° apart.", "Up to 12 eV, the mean ε₂, smoothed by 0.1 eV, has peaks of 3.7 at 6.9 eV and 3.7 at 8.0 eV.", "The onsets share the error of HSE06's gap. In our tests on crystals other than halides to which it gave 4 to 6 eV, HSE06 missed 14 measured band gaps by 0.4 eV on average, nearly always too narrow, and 28 edges of absorption by as much, either way.", "The remaining notes are on the crystal's structure and ground state.", "The crystal's relaxation moved far from the starting structure.", "The crystal lies 17 meV per atom above another structure of this formula, a measured one (COD 9017370) in space group Pbca."]}, "run_times": {"this_property": ["HSE06 single point with band energies (20 atoms, 18 k-points, bands at 9 k-points): 20 s on 16 vCPUs (AMD EPYC).", "r²SCAN single point with independent-particle optics (20 atoms, 60 k-points, 30-point k-mesh for the optics, 153 bands, k·p interpolation between the k-points): 72 s on 4 vCPUs (AMD EPYC).", "r²SCAN single point with independent-particle optics (20 atoms, 60 k-points, 1 k-point for the optics, 35 empty bands): 29 s on 4 vCPUs (AMD EPYC).", "Together these used 12 vCPU-minutes."]}}